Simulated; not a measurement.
{"formula": "Pr2Ir3Ge5", "space_group": "Ibam", "property": "relaxed structure and formation energy", "method": {"name": "r²SCAN", "program": "our DFT code", "known_error": "On compounds of trivalent lanthanides with 4f in the core in our tests, it missed measured volumes by 1.5% and five formation enthalpies by 0.1 eV per atom on average. Its competing phases and elements may have used any of our builds. Put on one zero, their energies agreed within 0.13 meV per atom in nine of ten, but about one magnetic run in fifty ended in another state."}, "notes": ["A learned potential took the relaxation's first steps, and DFT finished it. No distortion of lower symmetry was looked for, except any that an order of spins or orbitals brings, so the crystal may be unstable against one.", "The values with spin–orbit coupling rest on a further run, with no atom moved. All the others leave it out. The coupling's change in the states at the Fermi level is from a coarse mesh of k-points, which in our tests left it up to 0.06 per eV per atom off.", "The hull is built from a list of measured and predicted phases of these elements, in the same method. Most of those were relaxed by a learned potential and then loosely by DFT, which in a few left the potential's cell as it was.", "The states at the Fermi level are averaged over about 0.1 eV.", "A label such as Ir1 counts that element's sites, in the structure's order.", "The formation energy is relative to double hcp Pr, fcc Ir and diamond Ge.", "Our list of phases has no other structure of this formula, so none was compared.", "Pr is calculated as trivalent, with its 4f electrons held in the core, so their moment and levels are left out. Its PAW file is pslibrary's, regenerated with an added f projector that was set by agreement with VASP.", "Holding 4f in the core leaves false steps in formation energy from one lanthanide to the next. The energy above the hull mostly cancels these steps. A frozen 4f shell overstates the lanthanides' contraction.", "Its values with spin–orbit coupling are our DFT code's without it, plus the changes that VASP finds in r²SCAN, since our DFT code can't add it with our PAW files that hold 4f electrons in the core."], "values": {"formation_energy_eV_per_atom": -0.805, "energy_above_hull_meV_per_atom": 0, "band_gap_eV": 0.0, "states_at_fermi_level_per_eV_per_atom": 0.35, "unenhanced_sommerfeld_coefficient_mJ_per_K2_per_mol_of_atoms": 0.82, "density_g_per_cm3": 10.86, "volume_Å3_per_atom": 18.67, "magnetic_order_without_4f_moments": "none", "formation_energy_with_spin_orbit_eV_per_atom": -0.8, "band_gap_with_spin_orbit_eV": 0.0, "states_at_fermi_level_with_spin_orbit_per_eV_per_atom": 0.31, "dimensions_of_bonding": 3, "is_polar": false, "nearest_neighbours_Å": {"Ir–Ge": 2.42, "Pr–Ge": 3.01}, "neighbours": {"Pr": "10 Ge at 3.01 to 3.36 Å and 7 Ir at 3.18 to 3.53 Å", "Ir1": "6 Ge (4 at 2.53 and 2 at 2.71 Å), 2 Ir at 3.06 Å and 4 Pr at 3.53 Å", "Ir2": "5 Ge (1 at 2.42, 2 at 2.47 and 2 at 2.53 Å) and 5 Pr at 3.18 to 3.48 Å", "Ge1": "4 Ir at 2.53 Å, 2 Ge at 3.06 Å and 4 Pr at 3.21 Å", "Ge2": "3 Ir (2 at 2.47 and 1 at 2.71 Å), 2 Ge at 2.68 Å and 4 Pr (2 at 3.27 and 2 at 3.36 Å) [3 more Ge at 3.06 to 3.27 Å]", "Ge3": "3 Ir (1 at 2.42 and 2 at 2.53 Å), 2 Ge at 2.68 Å and 4 Pr (1 at 3.01, 1 at 3.27 and 2 at 3.29 Å)"}, "lowest_mixture_of_other_formulas": [{"formula": "PrIr2Ge2", "space_group": "P4/nmm", "share_of_atoms": 0.5, "formation_energy_eV_per_atom": -0.843, "structure_is_from": "the Materials Project"}, {"formula": "PrIrGe3", "space_group": "I4mm", "share_of_atoms": 0.5, "formation_energy_eV_per_atom": -0.71, "structure_is_by_analogy": true}], "energy_above_that_mixture_meV_per_atom": -29}, "structure": {"cell": {"a": 10.222, "b": 11.949, "c": 6.114}, "sites": [["Pr", "8j", 0.2296, 0.3682, 0], ["Ir", "4a", 0, 0, 0.25], ["Ir", "8j", 0.1102, 0.6405, 0], ["Ge", "4b", 0.5, 0, 0.25], ["Ge", "8g", 0, 0.2267, 0.25], ["Ge", "8j", 0.158, 0.1011, 0]], "relaxed_in": "r²SCAN", "before_relaxation": {"source": "a calculated one from the Materials Project", "space_group": "Ibam", "cell": {"a": 10.222, "b": 11.953, "c": 6.11}, "sites": [["Pr", "8j", 0.2289, 0.368, 0], ["Ir", "4a", 0, 0, 0.25], ["Ir", "8j", 0.11, 0.6408, 0], ["Ge", "4b", 0.5, 0, 0.25], ["Ge", "8g", 0, 0.2259, 0.25], ["Ge", "8j", 0.1583, 0.1008, 0]]}}, "notes_on_the_results": {"notes": ["The relaxed crystal is itself among the listed phases, one from the Materials Project, and the Materials Project or the COD lists a sample in its space group.", "No lower state came from starting with parallel or opposed spins."]}, "run_times": {"relaxation_and_ground_state": ["The learned potential PET-OMat, first guess at the structure, which DFT may not use (20 atoms): 18 s on 4 vCPUs (AMD EPYC).", "Our DFT code, r²SCAN single point, 3 runs (20 atoms): from 24 s (96 k-points, light settings) to 34 s (32 k-points, spin-polarised) on 4 vCPUs (AMD EPYC), summing to 83 s.", "Our DFT code, r²SCAN single point, 9 runs: from 14 s (20 atoms, 96 k-points, spin-polarised, light settings) to 49 s (40 atoms, 54 k-points, spin-polarised, light settings) on 16 vCPUs (AMD EPYC), summing to 4.2 min.", "Our DFT code, r²SCAN relaxation, 2 runs (20 atoms): 16 s (96 k-points, 5 steps) and 33 s (288 k-points, 4 steps) on 16 vCPUs (AMD EPYC).", "Our DFT code, r²SCAN single point with band energies (20 atoms, 144 k-points, bands at 122 k-points): 31 s on 16 vCPUs (AMD EPYC)."]}}